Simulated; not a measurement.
{"formula": "La2MnC2", "space_group": "C2/m", "property": "electric field gradients and quadrupole couplings", "method": {"name": "r²SCAN", "program": "dft", "known_error": "In our tests on 74 crystals, none a known magnet or with a U, 83 quadrupole couplings lay typically 10% from the measured ones, but small ones can be far off, and in four salts with nearly degenerate d orbitals Fe's Mössbauer splittings were mostly 1.6 to 3 times too large."}, "notes": ["The gradients are for atoms at rest. Vzz is the tensor's principal value of largest size. A coupling is the size of eQVzz/h, for the isotope's tabulated quadrupole moment Q (Stone, IAEA, INDC(NDS)-0833, 2021). A site's number counts its element's sites in the structure's order.", "The gradients are those of the magnetic state, whose order, uneven filling of the orbitals or slight distortion can give a site a gradient or an asymmetry that the structure's symmetry forbids. Where it makes a site's atoms differ, the largest is given. An NQR line leaves out the hyperfine field of that order, which would split it.", "The remaining notes are on the crystal's structure and ground state.", "r²SCAN can give a metal moments that are too large, or that the real one lacks, and can choose the wrong order."], "structure": {"cell": {"a": 11.474, "b": 5.485, "c": 6.822, "beta": 121.91}, "sites": [["La", "4i", 0.0394, 0, 0.2919], ["La", "4i", 0.3141, 0, 0.8642], ["Mn", "4i", 0.3721, 0, 0.3707], ["C", "4i", 0.1935, 0, 0.1341], ["C", "4i", 0.4942, 0, 0.7058]], "relaxed_in": "r²SCAN", "starting_structure": "a calculated one from the Alexandria database"}, "values": {"sites": {"La1": {"Vzz_1e21_V_per_m2": -21.6, "asymmetry": 0.34, "isotope": "139La", "quadrupole_coupling_size_MHz": 108, "highest_NQR_line_MHz": 22.8}, "La2": {"Vzz_1e21_V_per_m2": 18.9, "asymmetry": 0.61, "isotope": "139La", "quadrupole_coupling_size_MHz": 94.1, "highest_NQR_line_MHz": 19.4}, "Mn": {"Vzz_1e21_V_per_m2": -8.59, "asymmetry": 0.77, "Vzz_axis": "towards a neighbouring C", "isotope": "55Mn", "quadrupole_coupling_size_MHz": 68.6, "highest_NQR_line_MHz": 18.8}, "C1": {"Vzz_1e21_V_per_m2": -2.0, "asymmetry": 0.0}, "C2": {"Vzz_1e21_V_per_m2": 1.73, "asymmetry": 0.51}}}, "ground_state": {"method": "r²SCAN", "program": "dft", "energy_above_hull_meV_per_atom": 95, "magnetic_order": "antiferromagnetic"}, "notes_on_the_results": {"notes": ["By Löwdin's projections, Mn's d orbitals hold 5.72 electrons, and dxy + dx²−y² − (dxz + dyz)/2 − dz² is +0.23, with z along the axis of Vzz. These counts move charge from anions to cations, so they compare only between sites with like neighbours, and to about 0.03 electron. A positive imbalance makes Vzz more positive, but uneven p orbitals, which aren't counted, often outweigh it.", "At La1, La2, C1 and C2, a coarser mesh of k-points may change the gradient by up to a quarter, or by 0.04 × 10²¹ V/m² where it is small."]}, "run_times": {"this_property": ["r²SCAN single point with electric field gradients, 2 runs (20 atoms, spin-polarised): 66 s (252 k-points) and 2.1 min (560 k-points) on 16 vCPUs (AMD EPYC).", "r²SCAN single point (20 atoms, 252 k-points, spin-polarised): 85 s on 16 vCPUs (AMD EPYC).", "Together these used 74 vCPU-minutes."]}}